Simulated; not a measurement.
{"formula": "RbPbBr3", "space_group": "Pnma", "property": "refractive index and optical absorption", "method": {"name": "r²SCAN with spin–orbit coupling, by independent particles, with the shift that would give HSE06's gap without the coupling, and without excitons, local fields or phonons", "program": "dft", "known_error": "In our tests it missed 15 measured gaps of compounds of Tl, Pb or Bi by 0.4 eV on average, mostly too low, and eight refractive indices were 4% too high."}, "notes": ["Each transition is smeared by 0.1 eV, which limits how well an onset is placed.", "If this is a halide perovskite, its gap with the coupling is far too narrow: in our tests by 0.5 eV with germanium, and in static cubic cells by 1.1 to 2.1 with tin and 1.5 with lead.", "The remaining notes are on the crystal's structure and ground state.", "Without spin–orbit coupling, the gap in r²SCAN+rVV10 of a halide of Tl or Pb is typically about 10% too narrow.", "With spin–orbit coupling a gap in r²SCAN+rVV10 is usually too narrow, so it needn't be nearer the real one than the gap without."], "values": {"refractive_index_at_long_wavelengths": 2.05, "electronic_permittivity": 4.19, "refractive_index_at_589_nm": 2.15, "refractive_index_at_589_nm_by_polarisation": {"along a": 2.1, "along b": 2.2, "along c": 2.16}, "birefringence_at_long_wavelengths": 0.079, "birefringence_at_589_nm": 0.096, "abbe_number": 12, "onset_of_direct_absorption_at_1_per_μm_eV": 3.23, "onset_above_band_gap_eV": 0.13, "onset_of_direct_absorption_at_10_per_μm_eV": 3.75, "direct_absorption_at_589_nm_per_μm": 0, "efficiency_of_an_ideal_solar_cell_0.5_μm_thick_by_direct_absorption_percent": 2.5}, "structure": {"cell": {"a": 9.334, "b": 4.562, "c": 16.263}, "sites": [["Rb", "4c", 0.0933, 0.25, 0.1744], ["Pb", "4c", 0.3312, 0.25, 0.9389], ["Br", "4c", 0.1853, 0.25, 0.7845], ["Br", "4c", 0.343, 0.25, 0.5097], ["Br", "4c", 0.4725, 0.25, 0.1178]], "relaxed_in": "r²SCAN+rVV10", "starting_structure": "a calculated one from the Open Quantum Materials Database"}, "ground_state": {"method": "r²SCAN+rVV10", "program": "dft", "energy_above_hull_meV_per_atom": 2, "magnetic_order": "none"}, "notes_on_the_results": {"notes": ["Every transition is moved up by 0.45 eV, which without the coupling would make the least direct gap 3.76 eV, as in HSE06. The coupling narrows r²SCAN's least direct gap by 0.52 eV, to 2.79 eV, which the shift makes 3.23 eV. It narrows r²SCAN's band gap by 0.50 eV, and the same change turns the 3.60 eV in HSE06 into 3.10 eV.", "All polarisations reach 1 per μm together, at 3.23 eV.", "Up to 10 eV, the mean ε₂, smoothed by 0.1 eV, has peaks of 4.1 at 4.2 eV, 5.1 at 5.1 eV and 4.9 at 6.3 eV.", "Sunlight (AM1.5G) offers 1.3 mA/cm² above the band gap of 3.10 eV, of which a film 500 nm thick on a mirror, with no reflection at its front, absorbs 1.0 by direct transitions. With only the radiative loss of a perfect absorber with that gap, a film's efficiency would be 2.5%.", "Without the coupling, by the same functional and shift, absorption would reach 1 per μm at 3.77 eV, which is 0.17 eV above its band gap of 3.60 eV; the spread between polarisations would be 0.32 eV; the index at 589 nm would be 2.08; the Abbe number would be 17.4; a film's efficiency would be 0.3%."]}, "run_times": {"this_property": ["r²SCAN single point, 2 runs (20 atoms): 8 s (16 k-points) and 14 s (60 k-points) on 4 vCPUs (AMD EPYC).", "r²SCAN single point with band energies, 2 runs (20 atoms, 16 k-points): 9 s (bands at 25 k-points) and 11 s (bands at 47 k-points) on 16 vCPUs (AMD EPYC).", "r²SCAN single point with band energies (20 atoms, 16 k-points, bands at 7 k-points): 13 s on 4 vCPUs (AMD EPYC).", "HSE06 single point with band energies (20 atoms, 8 k-points, bands at 8 k-points): 19 s on 16 vCPUs (AMD EPYC).", "r²SCAN+SOC single point with band energies (20 atoms, 16 k-points, with a search for the band edges over many further k-points): 17 s on 16 vCPUs (AMD EPYC).", "r²SCAN+SOC single point with independent-particle optics (20 atoms, 24 k-points, 648-point k-mesh for the optics, 412 bands): 11 min on 16 vCPUs (AMD EPYC).", "r²SCAN single point with independent-particle optics (20 atoms, 24 k-points, 648-point k-mesh for the optics, 206 bands): 57 s on 16 vCPUs (AMD EPYC).", "r²SCAN single point with independent-particle optics (20 atoms, 30 k-points, 206 bands, k·p interpolation between the k-points): 77 s on 4 vCPUs (AMD EPYC).", "Together these used 3.7 vCPU-hours."]}}